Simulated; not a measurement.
{"formula": "RhSn2", "space_group": "Cmce", "property": "phonon spectrum", "method": {"name": "harmonic phonons by finite displacements in r²SCAN", "program": "The DFT code for the forces and phonopy 4.13 for the interpolation, with our own scripts for the force constants and sums", "known_error": "In our tests on crystals that r²SCAN makes metals without moments, the entropy at 298 K was typically 2% from the measured one and at worst 13% too low (13 crystals), the highest optical frequency at Γ, without any longitudinal shift, typically 4% and at worst 14% (14), and the zone's boundary wasn't tested."}, "notes": ["The force constants are from frozen waves at 6 distinct wavevectors, on a superlattice that is at least 12 Å across.", "The electrons are smeared by 0.15 eV, which weakens any anomaly that comes from the Fermi surface.", "The sums over the modes are given whether or not the crystal survives to each temperature, and leave out anharmonicity, thermal expansion and the electrons' part.", "The k-points can move a metal's low modes far: in our tests a denser mesh raised one by half in one metal, and made a large imaginary one real in another.", "An instability that the Fermi surface causes between the calculated wavevectors could be missed, as could a weak one to a uniform strain.", "The Debye temperature is that of a Debye spectrum with the same mean frequency, and can lie far from the usual one, which rests on the sound waves.", "The dispersion's lines are in the reciprocal axes of the conventional cell, and run from Γ up to the wave that doubles the primitive cell. A point with * is interpolated, which is least sure for the lowest branches, and can make a real mode imaginary.", "Wavevectors q are in the reciprocal axes of the conventional cell.", "The values leave out spin–orbit coupling."], "values": {"has_imaginary_modes": false, "highest_frequency_cm-1": 205, "optical_frequencies_at_gamma_cm-1": [78, 81, 84, 84, 85, 103, 107, 107, 108, 112, 112, 112, 114, 121, 121, 125, 127, 131, 133, 148, 148, 157, 162, 169, 173, 174, 177, 177, 179, 179, 183, 185, 205], "frequencies_at_zone_boundary_cm-1": {"q = (1, 0, 0)": [53, 53, 56, 57, 80, 83, 84, 85, 101, 104, 105, 107, 110, 112, 112, 113, 120, 124, 134, 141, 142, 142, 142, 146, 148, 148, 160, 171, 171, 172, 178, 179, 182, 183, 198, 204], "q = (0, 0, 1/2)": [55, 55, 58, 58, 86, 86, 101, 101, 104, 104, 107, 107, 110, 110, 116, 116, 128, 128, 129, 129, 132, 132, 147, 147, 149, 149, 174, 174, 174, 174, 175, 175, 182, 182, 196, 196], "q = (1/2, 1/2, 0)": [62, 62, 66, 66, 80, 80, 89, 89, 101, 101, 112, 112, 115, 115, 115, 115, 130, 130, 133, 133, 134, 134, 151, 151, 155, 155, 163, 163, 168, 168, 176, 176, 182, 182, 198, 198], "q = (1, 0, 1/2)": [68, 68, 72, 72, 73, 73, 86, 86, 95, 95, 112, 112, 120, 120, 125, 125, 130, 130, 132, 132, 140, 140, 147, 147, 158, 158, 158, 158, 166, 166, 172, 172, 182, 182, 200, 200], "q = (1/2, 1/2, 1/2)": [71, 71, 77, 77, 80, 80, 82, 82, 88, 88, 102, 102, 124, 124, 129, 129, 133, 133, 134, 134, 143, 143, 150, 150, 153, 153, 157, 157, 171, 171, 175, 175, 179, 179, 195, 195]}, "dispersion_cm-1": {"(ζ, 0, 0)": {"ζ = 0": [0, 0, 0, 78, 81, 84, 84, 85, 103, 107, 107, 108, 111, 112, 112, 114, 121, 121, 125, 127, 131, 133, 148, 148, 157, 162, 169, 173, 174, 177, 177, 179, 179, 183, 185, 205], "ζ = 1/2*": [29, 30, 59, 72, 73, 84, 85, 91, 96, 96, 104, 104, 113, 113, 113, 120, 123, 126, 127, 128, 135, 138, 146, 147, 157, 160, 162, 168, 172, 174, 178, 178, 181, 184, 194, 204], "ζ = 1": [53, 53, 56, 57, 80, 83, 84, 85, 101, 104, 105, 107, 110, 112, 112, 113, 120, 124, 134, 141, 142, 142, 142, 146, 148, 148, 160, 171, 171, 172, 178, 179, 182, 183, 198, 204]}, "(0, ζ, 0)": {"ζ = 0": [0, 0, 0, 78, 81, 84, 84, 85, 103, 107, 107, 108, 111, 112, 112, 114, 121, 121, 125, 127, 131, 133, 148, 148, 157, 162, 169, 173, 174, 177, 177, 179, 179, 183, 185, 205], "ζ = 1/2*": [54, 59, 68, 74, 75, 80, 82, 100, 101, 104, 108, 109, 113, 116, 120, 125, 127, 130, 130, 132, 137, 137, 148, 149, 150, 157, 159, 161, 171, 175, 176, 177, 180, 182, 194, 201], "ζ = 1": [53, 53, 56, 57, 80, 83, 84, 85, 101, 104, 105, 107, 110, 112, 112, 113, 120, 124, 134, 141, 142, 142, 142, 146, 148, 148, 160, 171, 171, 172, 178, 179, 182, 183, 198, 204]}, "(0, 0, ζ)": {"ζ = 0": [0, 0, 0, 78, 81, 84, 84, 85, 103, 107, 107, 108, 111, 112, 112, 114, 121, 121, 125, 127, 131, 133, 148, 148, 157, 162, 169, 173, 174, 177, 177, 179, 179, 183, 185, 205], "ζ = 1/4*": [30, 31, 60, 75, 76, 83, 85, 98, 103, 103, 105, 107, 109, 112, 114, 122, 122, 123, 127, 130, 132, 137, 142, 146, 158, 163, 164, 171, 175, 176, 176, 179, 180, 183, 190, 202], "ζ = 1/2": [55, 55, 58, 58, 86, 86, 101, 101, 104, 104, 107, 107, 110, 110, 116, 116, 128, 128, 129, 129, 132, 132, 147, 147, 149, 149, 174, 174, 174, 174, 175, 175, 182, 182, 196, 196]}}, "density_of_states": {"bin_width_cm-1": 20, "percent_of_modes": [0, 1, 3, 9, 13, 14, 19, 13, 17, 9, 1]}, "mean_frequency_cm-1": 129, "mean_frequency_by_element_cm-1": {"Rh": 139, "Sn": 124}, "debye_temperature_of_the_mean_frequency_K": 248, "widest_gap_cm-1": 0, "zero_point_energy_meV_per_atom": 24.0, "vibrational_free_energy_meV_per_atom": {"50 K": 23, "100 K": 18, "200 K": -5, "298 K": -40, "600 K": -190, "1000 K": -450}, "vibrational_entropy_J_per_K_mol_atoms": {"50 K": 4.5, "100 K": 14.5, "200 K": 29.2, "298 K": 38.6, "600 K": 55.8, "1000 K": 68.4}, "isochoric_heat_capacity_J_per_K_mol_atoms": {"50 K": 9.6, "100 K": 18.7, "200 K": 23.1, "298 K": 24.1, "600 K": 24.7, "1000 K": 24.9}, "isochoric_specific_heat_at_298_K_J_per_g_K": 0.212, "mean_on_site_force_constant_N_per_m": {"Rh": 127, "Sn": 118}, "rms_displacement_along_one_axis_at_298_K_Å": {"Rh": 0.077, "Sn": 0.079}, "rms_displacement_along_one_axis_at_0_K_Å": {"Rh": 0.037, "Sn": 0.036}, "rms_displacement_by_axis_at_298_K_Å": {"Rh": {"a": 0.072, "b": 0.079, "c": 0.079}, "Sn": {"a": 0.082, "b": 0.078, "c": 0.078}}}, "structure": {"cell": {"a": 12.292, "b": 6.325, "c": 6.328}, "sites": [["Rh", "8d", 0.118, 0, 0], ["Sn", "8e", 0.25, 0.247, 0.25], ["Sn", "8f", 0, 0.1636, 0.6634]], "relaxed_in": "r²SCAN", "starting_structure": "a calculated one from the Materials Project"}, "ground_state": {"method": "r²SCAN", "program": "dft", "energy_above_hull_meV_per_atom": 0, "magnetic_order": "none"}, "notes_on_the_results": {"notes": ["The zone's boundary is listed only where a wave doubles the cell. The softest mode there has 76% of its kinetic energy on Sn and 24% on Rh, and moves the atoms mostly along c. Sn moves furthest.", "The spectrum has no gap wider than 6 cm⁻¹."]}, "run_times": {"this_property": ["r²SCAN single point, 49 runs: from 21 s (12 atoms, 256 k-points) to 78 s (24 atoms, 128 k-points) on 16 vCPUs (AMD EPYC), summing to 44 min.", "phonopy, phonon spectrum and thermal properties from given force constants (12 atoms): 2 s on 4 vCPUs (AMD EPYC).", "phonopy, phonon density of states from given force constants (12 atoms): 2 s on 4 vCPUs (AMD EPYC).", "phonopy, phonon dispersion from given force constants (12 atoms): 2 s on 4 vCPUs (AMD EPYC).", "Together these used 12 vCPU-hours."]}}